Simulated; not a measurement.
{"formula": "MoRh2B4", "space_group": "Immm", "property": "relaxed structure and formation energy", "method": {"name": "r²SCAN", "program": "dft", "known_error": "On alloys and other crystals with few anions or none in our tests, it missed measured formation enthalpies by 0.05 eV per atom and volumes by 1.5% on average. Its competing phases and elements may have used any of our builds. Put on one zero, their energies agreed within 0.13 meV per atom in nine of ten, but about one magnetic run in fifty ended in another state."}, "notes": ["A learned potential took the relaxation's first steps, and DFT finished it. No distortion of lower symmetry was looked for, except any that an order of spins or orbitals brings, so the crystal may be unstable against one.", "The hull is built from a list of measured and predicted phases of these elements, in the same method. Most of those were relaxed by a learned potential and then loosely by DFT, which in a few left the potential's cell as it was.", "In our tests the cohesive energies of 22 transition metals missed by 0.4 eV per atom on average, and a compound carries its elements' errors in proportion.", "The states at the Fermi level are averaged over about 0.1 eV.", "A label such as B1 counts that element's sites, in the structure's order.", "The formation energy is relative to bcc Mo, fcc Rh and α-rhombohedral B.", "Our list of phases has no other structure of this formula, so none was compared."], "values": {"formation_energy_eV_per_atom": -0.377, "energy_above_hull_meV_per_atom": 64, "cohesive_energy_eV_per_atom": 6.27, "band_gap_eV": 0.0, "states_at_fermi_level_per_eV_per_atom": 0.25, "unenhanced_sommerfeld_coefficient_mJ_per_K2_per_mol_of_atoms": 0.59, "density_g_per_cm3": 8.83, "volume_Å3_per_atom": 9.27, "magnetic_order": "none", "dimensions_of_bonding": 3, "is_polar": false, "nearest_neighbours_Å": {"B–B": 1.8, "Rh–B": 2.17, "Mo–B": 2.42}, "neighbours": {"Mo": "12 B (8 at 2.42 and 4 at 2.47 Å), 4 Rh at 2.83 Å and 4 Mo (2 at 3.13 and 2 at 3.22 Å)", "Rh": "7 B (2 at 2.17, 1 at 2.21 and 4 at 2.30 Å), 2 Mo at 2.83 Å and 8 Rh (4 at 2.83, 2 at 3.13 and 2 at 3.22 Å)", "B1": "3 B (1 at 1.80 and 2 at 1.84 Å), 2 Rh at 2.17 Å and 4 Mo at 2.42 Å", "B2": "2 B at 1.84 Å (116° apart), 5 Rh (1 at 2.21 and 4 at 2.30 Å) and 2 Mo at 2.47 Å"}, "lowest_mixture_of_other_formulas": [{"formula": "RhB", "space_group": "P6_3/mmc", "share_of_atoms": 0.571, "formation_energy_eV_per_atom": -0.435, "structure_is_from": "the Materials Project"}, {"formula": "MoB2", "space_group": "R-3m", "share_of_atoms": 0.429, "formation_energy_eV_per_atom": -0.449, "structure_is_from": "the Materials Project"}], "energy_above_that_mixture_meV_per_atom": 64}, "structure": {"cell": {"a": 3.128, "b": 3.22, "c": 12.886}, "sites": [["Mo", "2a", 0, 0, 0], ["Rh", "4j", 0.5, 0, 0.1831], ["B", "4i", 0, 0, 0.4303], ["B", "4j", 0.5, 0, 0.3548]], "relaxed_in": "r²SCAN", "before_relaxation": {"source": "a calculated one from the Alexandria database", "space_group": "Immm", "cell": {"a": 3.142, "b": 3.244, "c": 12.979}, "sites": [["Mo", "2a", 0, 0, 0], ["Rh", "4j", 0.5, 0, 0.183], ["B", "4i", 0, 0, 0.4307], ["B", "4j", 0.5, 0, 0.3557]]}}, "notes_on_the_results": {"notes": ["The relaxed crystal is itself among the listed phases, one built by analogy.", "No lower state came from starting with parallel or opposed spins.", "Its electrons could fill whole bands, but these overlap the next by at least 1.83 eV."]}, "run_times": {"relaxation_and_ground_state": ["The learned potential PET-MAD, first guess at the structure, which DFT may not use (7 atoms): 11 s on 4 vCPUs (Intel Xeon).", "r²SCAN single point, 8 runs: from 3 s (7 atoms, 512 k-points, light settings) to 14 s (7 atoms, 512 k-points, spin-polarised, light settings) on 4 vCPUs, summing to 72 s.", "r²SCAN single point, 3 runs (14 atoms, spin-polarised, light settings): from 5 s (256 k-points) to 9 s (288 k-points) on 16 vCPUs (AMD EPYC), summing to 20 s.", "r²SCAN relaxation (7 atoms, 576 k-points, 7 steps): 22 s on 4 vCPUs (Intel Xeon).", "r²SCAN single point with band energies (7 atoms, 675 k-points, bands at 512 k-points): 5 s on 16 vCPUs (AMD EPYC).", "Together these used 14 vCPU-minutes."]}}